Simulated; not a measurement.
{"formula": "Rb2U3OsO12", "space_group": "C2/m", "property": "effective masses", "method": {"name": "r²SCAN without spin–orbit coupling or phonons, as the bare bands' conductivity masses, averaged over each edge's carriers at 300 K", "program": "The DFT code and BoltzTraP2 26.3.1"}, "notes": ["A carrier's mass is the harmonic mean over directions.", "The distance to the next band is the least at one k-point, among the states within 0.1 eV of the edge.", "The masses are averaged over magnetic domains.", "The moments are held in their order, which a real crystal may have lost at 300 K. Another order, even of nearly the same energy, can halve or double a heavy mass.", "Values are capped at 50 mₑ. A heavier mass is only rough, and the interpolation's noise can make it far too light.", "In reality an actinide's 5f bands are much changed by spin–orbit coupling and by correlation, which are left out, so the figures for any edge that is made of them are only a rough guide.", "The remaining notes are on the crystal's structure and ground state.", "A partly filled 5f shell has several states in r²SCAN, and a calculation can end in one that is up to 0.1 eV per atom above the lowest, with another gap and another ranking of the magnetic orders. An order of the 5f electrons can distort a crystal far more here than it really does: in our tests it strained a cubic one by 3.5%.", "The ground state's moments on uranium are the spins alone, without the orbital moments that spin–orbit coupling brings. The real moments on uranium, and their order, may be quite different, or they may vanish.", "r²SCAN puts the filled 5f levels of uranium too high and the empty ones too low, so the real gap may be much wider than r²SCAN's, as it was by 1.5 to 2 eV in our tests of three dioxides.", "The ground state's band edges weren't searched for again with spin–orbit coupling, so its gap with that may be too wide. The ground state's two gaps alone don't show whether spin–orbit coupling has inverted the bands.", "With spin–orbit coupling a gap in r²SCAN is usually too narrow, unless the bands are inverted, so it needn't be nearer the real one than the gap without.", "The magnetic orders were compared without spin–orbit coupling, which is strong on Os, and can change which is lowest.", "r²SCAN can choose the wrong magnetic order, or give one to a crystal that really has none."], "caution": "Some of these results are doubtful; see the notes after them.", "values": {"electron_mass_mₑ": 16, "electron_masses_by_direction_mₑ": {"along a": 9.5, "along b": 13, "normal to the ab plane": "over 50"}, "electron_density_of_states_mass_mₑ": 11, "effective_density_of_conduction_states_at_300_K_per_cm3": 9.6e+20, "distance_to_the_next_conduction_band_of_its_spin_eV": 0.0, "hole_mass_mₑ": "over 50", "hole_masses_by_direction_mₑ": {"at 10° from c": "over 50", "at 10° from the normal to the bc plane": "over 50", "along b": "over 50"}, "hole_density_of_states_mass_mₑ": 20, "effective_density_of_valence_states_at_300_K_per_cm3": 2.3e+21, "distance_to_the_next_valence_band_of_its_spin_eV": 0.56}, "structure": {"cell": {"a": 13.035, "b": 7.901, "c": 7.551, "beta": 123.11}, "sites": [["Rb", "4i", 0.3491, 0, 0.0873], ["U", "2a", 0, 0, 0], ["U", "4f", 0.25, 0.25, 0.5], ["Os", "2c", 0, 0, 0.5], ["O", "4i", 0.0624, 0, 0.7988], ["O", "4i", 0.3186, 0, 0.5601], ["O", "8j", 0.1179, 0.1747, 0.5554], ["O", "8j", 0.1353, 0.1961, 0.1834]], "relaxed_in": "r²SCAN", "starting_structure": "a calculated one from the Alexandria database"}, "ground_state": {"method": "r²SCAN", "program": "dft", "energy_above_hull_meV_per_atom": 38, "magnetic_order": "antiferromagnetic"}, "notes_on_the_results": {"notes": ["Spin–orbit coupling, which is left out, takes much of r²SCAN's gap, so the real masses may be far from these, and even several times lighter.", "Electrons: 9.50 mₑ along a, 13.0 along b and 360 normal to the ab plane, with a harmonic mean of 16.2. Their density-of-states mass, with all bands and valleys, is 11.4 mₑ. At the edge's own wavevector, the next band of its spin lies 0.06 eV higher. Among the states within 0.1 eV of the edge, that vertical distance falls to zero.", "Holes: 190 mₑ at 10° from c, 840 at 10° from the normal to the bc plane and 1400 along b, with a harmonic mean of 420. Their density-of-states mass, with all bands and valleys, is 20.3 mₑ. At the edge's own wavevector, the next band of its spin lies 0.75 eV lower. Among the states within 0.1 eV of the edge, that vertical distance falls to about 0.56 eV.", "HSE06 puts a band edge in another valley, so the masses may differ from these.", "The gap of these bands, 0.42 eV, is well under HSE06's, 2.20, but HSE06 can overstate the gaps of such compounds, so either may be the nearer.", "The real crystal may be a metal, without these band edges.", "The magnetic cell is twice as large as the crystal's primitive cell. That folds the bands, so the next band can be the same one, brought from another wavevector.", "The remaining notes are on the crystal's structure and ground state.", "The crystal's relaxation began in space group R-3m with 18 atoms in the primitive cell, and didn't keep that symmetry."], "on_the_method": {"known_error": "We have no test on magnets or on bands as narrow as its electrons' and holes', whose masses depend strongly on the functional, and whose real carriers often hop as small polarons."}}, "run_times": {"this_property": ["r²SCAN single point with band energies, 4 runs (36 atoms, 64 k-points, spin-polarised): from 70 s (bands at 56 k-points) to 6.9 min (bands at 320 k-points) on 16 vCPUs, summing to 17 min.", "BoltzTraP2, band interpolation and Boltzmann transport (36 atoms, 18 bands, 321 irreducible k-points): 4 s on 4 vCPUs (AMD EPYC).", "Together these used 4.5 vCPU-hours."]}}